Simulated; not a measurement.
{"formula": "Ag2MnGeS4", "space_group": "I-4", "property": "phonon spectrum", "method": {"name": "harmonic phonons by finite displacements in r²SCAN", "program": "The DFT code for the forces and phonopy 4.13 for the interpolation, with our own scripts for the force constants and sums", "known_error": "In our tests of r²SCAN on magnetic insulators, mostly with a U, the highest optical frequency at Γ, without any longitudinal shift, was typically 1% from the measured one and at worst 35% (17 crystals), and the entropy, which lacks the spins' part, up to 22% too low (4)."}, "notes": ["The force constants are from frozen waves at 4 distinct wavevectors, on a superlattice that is at least 11 Å across.", "The LO–TO splitting is from Born charges and ε∞ found by perturbation theory with PBEsol+U, on the crystal as relaxed in PBEsol+U, with a U of 3.9 eV on Mn, so the longitudinal modes and the highest frequency are less sure than the rest.", "The optical frequencies at Γ are without the shift of the longitudinal modes.", "The sums over the modes are given whether or not the crystal survives to each temperature, and leave out anharmonicity, thermal expansion and the spins' part.", "An instability between the calculated wavevectors could be missed, as could a weak one to a uniform strain.", "The Debye temperature is that of a Debye spectrum with the same mean frequency, and can lie far from the usual one, which rests on the sound waves.", "The dispersion's lines are in the reciprocal axes of the conventional cell, and run from Γ up to the wave that doubles the primitive cell. A point with * is interpolated, which is least sure for the lowest branches, and can make a real mode imaginary. At ζ = 0 the longitudinal modes have their shift for that direction.", "Wavevectors q are in the reciprocal axes of the conventional cell.", "The remaining notes are on the crystal's structure and ground state.", "r²SCAN can choose the wrong magnetic order, or give one to a crystal that really has none."], "caution": "The crystal's structure or ground state is in some doubt; see the notes after the results.", "values": {"has_imaginary_modes": false, "highest_frequency_cm-1": 394, "optical_frequencies_at_gamma_cm-1": [29, 29, 54, 64, 91, 91, 148, 148, 180, 213, 217, 217, 238, 257, 285, 285, 305, 350, 367, 367, 368], "highest_longitudinal_frequency_at_gamma_cm-1": 392, "frequencies_at_zone_boundary_cm-1": {"q = (1/2, 0, 1/2)": [31, 33, 43, 51, 57, 67, 83, 93, 115, 136, 138, 166, 199, 217, 229, 233, 256, 286, 298, 302, 353, 367, 374, 384], "q = (0, 0, 1)": [32, 32, 46, 46, 47, 48, 85, 85, 130, 132, 153, 153, 212, 212, 220, 232, 279, 288, 292, 292, 357, 367, 367, 394], "q = (1/2, 1/2, 0)": [34, 36, 41, 44, 48, 48, 80, 91, 121, 132, 158, 169, 206, 210, 214, 236, 266, 280, 290, 307, 358, 370, 374, 375]}, "dispersion_cm-1": {"(ζ, 0, 0)": {"ζ = 0": [0, 0, 0, 29, 29, 54, 64, 91, 92, 148, 151, 180, 213, 217, 220, 238, 257, 285, 299, 305, 350, 367, 368, 386], "ζ = 1/4*": [24, 29, 31, 39, 53, 60, 70, 90, 92, 141, 148, 177, 203, 218, 228, 235, 255, 285, 300, 303, 351, 367, 370, 385], "ζ = 1/2*": [32, 37, 42, 50, 59, 67, 81, 93, 109, 134, 142, 167, 198, 218, 228, 233, 257, 285, 298, 303, 353, 367, 375, 383], "ζ = 3/4*": [34, 39, 45, 46, 53, 54, 84, 90, 126, 136, 146, 157, 201, 214, 228, 231, 268, 285, 294, 301, 355, 367, 372, 387], "ζ = 1": [32, 32, 46, 46, 47, 48, 85, 85, 130, 132, 153, 153, 212, 212, 220, 232, 279, 288, 292, 292, 357, 367, 367, 394]}, "(ζ, ζ, 0)": {"ζ = 0": [0, 0, 0, 29, 29, 54, 64, 91, 92, 148, 151, 180, 213, 217, 220, 238, 257, 285, 299, 305, 350, 367, 368, 386], "ζ = 1/8*": [19, 21, 31, 33, 42, 56, 67, 90, 92, 145, 149, 178, 206, 218, 226, 237, 256, 284, 300, 304, 350, 367, 368, 386], "ζ = 1/4*": [30, 32, 37, 39, 59, 65, 77, 89, 95, 135, 152, 174, 201, 216, 231, 233, 256, 282, 301, 303, 352, 368, 370, 384], "ζ = 3/8*": [35, 36, 39, 41, 54, 58, 80, 91, 113, 131, 156, 170, 200, 214, 221, 235, 262, 280, 294, 306, 356, 370, 371, 380], "ζ = 1/2": [34, 36, 41, 44, 48, 48, 80, 91, 121, 132, 158, 169, 206, 210, 214, 236, 266, 280, 290, 307, 358, 370, 374, 375]}, "(0, 0, ζ)": {"ζ = 0": [0, 0, 0, 29, 29, 54, 65, 91, 91, 148, 148, 183, 217, 217, 224, 238, 257, 285, 285, 308, 350, 367, 367, 392], "ζ = 1/4*": [12, 12, 31, 31, 31, 54, 66, 90, 90, 149, 149, 179, 217, 217, 223, 238, 259, 286, 286, 306, 351, 367, 367, 392], "ζ = 1/2*": [23, 23, 36, 36, 45, 53, 81, 89, 89, 151, 151, 168, 214, 214, 221, 235, 265, 288, 288, 300, 355, 367, 367, 393], "ζ = 3/4*": [29, 29, 43, 43, 47, 50, 86, 86, 107, 152, 152, 152, 212, 212, 220, 233, 274, 291, 291, 293, 357, 367, 367, 393], "ζ = 1": [32, 32, 46, 46, 47, 48, 85, 85, 130, 132, 153, 153, 212, 212, 220, 232, 279, 288, 292, 292, 357, 367, 367, 394]}}, "density_of_states": {"bin_width_cm-1": 20, "percent_of_modes": [0, 11, 12, 3, 8, 3, 4, 5, 4, 1, 7, 8, 2, 3, 7, 4, 0, 4, 9, 3]}, "mean_frequency_cm-1": 187, "mean_frequency_by_element_cm-1": {"Ag": 66, "Mn": 159, "Ge": 204, "S": 251}, "debye_temperature_of_the_mean_frequency_K": 359, "widest_gap_cm-1": 42, "branch_groups": [{"branches": 12, "range_cm-1": [0, 183], "kinetic_energy_percent": {"Ag": 47, "S": 20, "Mn": 18, "Ge": 15}}, {"branches": 4, "range_cm-1": [197, 238], "kinetic_energy_percent": {"S": 85}}, {"branches": 4, "range_cm-1": [255, 308], "kinetic_energy_percent": {"S": 78, "Mn": 18}}, {"branches": 1, "range_cm-1": [350, 358], "kinetic_energy_percent": {"S": 95}}, {"branches": 3, "range_cm-1": [367, 394], "kinetic_energy_percent": {"S": 70, "Ge": 29}}], "zero_point_energy_meV_per_atom": 34.8, "vibrational_free_energy_meV_per_atom": {"50 K": 33, "100 K": 28, "200 K": 6, "298 K": -26, "600 K": -166, "1000 K": -410}, "vibrational_entropy_J_per_K_mol_atoms": {"50 K": 6.6, "100 K": 14.4, "200 K": 26.8, "298 K": 35.5, "600 K": 52.1, "1000 K": 64.7}, "isochoric_heat_capacity_J_per_K_mol_atoms": {"50 K": 8.4, "100 K": 14.5, "200 K": 20.7, "298 K": 22.8, "600 K": 24.4, "1000 K": 24.7}, "isochoric_specific_heat_at_298_K_J_per_g_K": 0.387, "mean_on_site_force_constant_N_per_m": {"Ag": 44, "Mn": 108, "Ge": 241, "S": 136}, "rms_displacement_along_one_axis_at_298_K_Å": {"Ag": 0.183, "Mn": 0.131, "Ge": 0.105, "S": 0.127}, "rms_displacement_along_one_axis_at_0_K_Å": {"Ag": 0.057, "Mn": 0.053, "Ge": 0.043, "S": 0.055}, "rms_displacement_by_axis_at_298_K_Å": {"Ag": {"c": 0.189, "perpendicular to c": 0.181}, "Mn": {"c": 0.126, "perpendicular to c": 0.133}, "Ge": {"c": 0.106, "perpendicular to c": 0.105}, "S": {"c": 0.135, "perpendicular to c": 0.123}}}, "structure": {"cell": {"a": 5.735, "c": 10.742}, "sites": [["Ag", "2a", 0, 0, 0], ["Ag", "2c", 0, 0.5, 0.25], ["Mn", "2b", 0, 0, 0.5], ["Ge", "2d", 0, 0.5, 0.75], ["S", "8g", 0.2147, 0.2654, 0.6301]], "relaxed_in": "r²SCAN", "starting_structure": "a calculated one, made by putting other elements into a structure from the Materials Project or the Crystallography Open Database and relaxing it with the learned potential PET-OMat"}, "ground_state": {"method": "r²SCAN", "program": "dft", "energy_above_hull_meV_per_atom": 0, "magnetic_order": "antiferromagnetic"}, "notes_on_the_results": {"notes": ["The zone's boundary is listed only where a wave doubles the cell. The softest mode there has 74% of its kinetic energy on Ag and 16% on S. Ag moves furthest.", "The forces are those of its calculated antiferromagnetic order at 0 K.", "The remaining notes are on the crystal's structure and ground state.", "Without a U, the gap in r²SCAN of a compound with moments on an open d shell can be several times too narrow."]}, "run_times": {"this_property": ["r²SCAN single point (16 atoms, 64 k-points, spin-polarised): 59 s on 4 vCPUs (AMD EPYC).", "r²SCAN single point, 58 runs (spin-polarised): from 26 s (16 atoms, 64 k-points) to 73 s (32 atoms, 32 k-points) on 16 vCPUs (AMD EPYC), summing to 48 min.", "PBEsol+U single point, 2 runs (16 atoms, spin-polarised): 18 s (36 k-points) and 34 s (128 k-points) on 4 vCPUs (AMD EPYC).", "PBEsol+U relaxation (16 atoms, 36 k-points, spin-polarised, 6 steps): 17 s on 16 vCPUs (AMD EPYC).", "PBEsol+U single point with band energies (16 atoms, 128 k-points, bands at 31 k-points, spin-polarised): 15 s on 16 vCPUs (AMD EPYC).", "PBEsol+U single point with band energies (16 atoms, 128 k-points, bands at 3 k-points, spin-polarised): 36 s on 4 vCPUs (AMD EPYC).", "PBEsol+U DFPT permittivity and Born charges with their ground state (16 atoms, 64 k-points, 216-point k-mesh for the density and further k-points of its own for the field's response, spin-polarised): 95 s on 32 vCPUs (AMD EPYC).", "phonopy, phonon spectrum and thermal properties from given force constants (8 atoms): 2 s on 4 vCPUs (AMD EPYC).", "phonopy, phonon density of states from given force constants (8 atoms): 2 s on 4 vCPUs (AMD EPYC).", "phonopy, phonon dispersion from given force constants (8 atoms): 2 s on 4 vCPUs (AMD EPYC).", "Together these used 14 vCPU-hours."]}}